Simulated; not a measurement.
{"formula": "Zr2ZnAl3", "space_group": "P6_3/mmc", "property": "Bader charges", "method": {"name": "r²SCAN, with Bader's analysis of the density", "program": "our DFT code", "known_error": "In our tests on over 100 crystals, our DFT code's and VASP's mean charges of an element differed by 0.01 e in the median, and by about 0.3 e at most, in perchlorates, where our DFT code's match a calculation with all the electrons."}, "notes": ["A Bader charge is not an oxidation state: in a salt it's usually smaller, and in an alloy it also counts how the atoms share the space.", "Our own script averages the atoms' charges, and gives any maximum of the density on a bond between two like atoms of a non-metal or metalloid to those atoms.", "Electrons between the atoms, as in an electride, count as an atom's unless the density has a maximum there."], "caution": "The crystal's structure or ground state is in some doubt; see the notes after the results.", "structure": {"cell": {"a": 5.297, "c": 8.545}, "sites": [["Zr", "4f", "1/3", "2/3", 0.0682], ["Zn", "2a", 0, 0, 0], ["Al", "6h", 0.8296, 0.6592, 0.25]], "relaxed_in": "r²SCAN", "starting_structure": "a calculated one from the Alexandria database"}, "values": {"mean_charges_e": {"Zr": 1.01, "Zn": -1.21, "Al": -0.27}, "mean_basin_volumes_Å3": {"Zr": 17.2, "Zn": 19.6, "Al": 16.6}}, "ground_state": {"method": "r²SCAN", "program": "our DFT code", "energy_above_hull_meV_per_atom": 16, "magnetic_order": "ferromagnetic", "kind_of_order_is_decided_in_this_method": false}, "notes_on_the_results": {"notes": ["The remaining notes are on the crystal's structure and ground state.", "The crystal lies 16 meV per atom above another structure of this formula, one from the Materials Project in space group R-3m.", "The magnetic order is undecided, since the lowest states are too close to rank with confidence. DFT often gives a metal weak moments that the real one lacks, so this one's may not be real."]}, "run_times": {"this_property": ["Our DFT code, r²SCAN single point with Bader charges (12 atoms, 600 k-points, spin-polarised): 33 s on 16 vCPUs (AMD EPYC)."]}}